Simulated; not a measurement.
{"formula": "Sr2Bi2O5", "space_group": "Pnma", "property": "the gap and the moments in a hybrid functional", "method": {"name": "a hybrid functional, starting from the crystal as relaxed in r²SCAN", "program": "dft", "settings": {"hybrid": "B3LYP"}, "run_in": "B3LYP", "as_run": ["The DFT code calculated the crystal as relaxed in r²SCAN, with no atom moved, in B3LYP, which has 20% exact exchange at every range, with parameters fitted to molecules."], "in_general": "Bands and any moments are made self-consistent in the hybrid from the ground state's magnetic order, with atoms held and without spin–orbit coupling. The less a crystal screens, the more exact exchange it needs. In our tests against 125 nonmagnetic solids' measured gaps, HSE06 was mostly nearer where PBE0 gave under 5 eV, which averaged 0.5 too wide. PBE0 was nearer above. Beyond 6.5 eV both fell short. The DFT code gives the levels and the moments, and our own scripts find the band edges among them.", "caveats": ["Spin–orbit coupling, which is left out, may narrow this gap. In our tests on 266 insulators with bismuth, pooled over methods from PBE and r²SCAN to hybrids and G₀W₀, it took 0.45 eV off the gap in the median, and up to 1.7.", "It has also been described in Cmcm. This is the ordered structure in its subgroup Pnma."]}, "notes": ["The DFT code calculated the crystal as relaxed in r²SCAN, with no atom moved, in B3LYP, which has 20% exact exchange at every range, with parameters fitted to molecules."], "values": {"band_gap_by_B3LYP_in_eV": 3.67}, "structure": {"cell": {"a": 14.389, "b": 6.184, "c": 7.671}, "sites": [["Sr", "4c", 0.0533, 0.25, 0.1233], ["Sr", "4c", 0.0661, 0.25, 0.6267], ["Bi", "4c", 0.3089, 0.25, 0.3691], ["Bi", "4c", 0.3162, 0.25, 0.8837], ["O", "4c", 0.2582, 0.25, 0.6283], ["O", "8d", 0.0863, 0.5102, 0.3674], ["O", "8d", 0.0928, 0.511, 0.8821]], "relaxed_in": "r²SCAN", "starting_structure": "a calculated one from the Materials Project"}, "notes_on_the_results": {"notes": ["Band gap (B3LYP): 3.67 eV, indirect, from Γ to a point near k = (0, 0.27, 0). At their nearest, the two edges' k-points lie 0.28 Å⁻¹ apart. The least direct gap is 3.73 eV, at a point near k = (0, 0.2, 0). Spin–orbit coupling, which is left out, may narrow this gap. In our tests on 266 insulators with bismuth, pooled over methods from PBE and r²SCAN to hybrids and G₀W₀, it took 0.45 eV off the gap in the median, and up to 1.7. r²SCAN's own gap is 2.67 eV, and its least direct gap is 2.72 eV. Here k is in the reciprocal axes of the conventional cell."]}, "run_times": {"this_calculation": ["B3LYP single point with band energies (36 atoms, 18 k-points, bands at 7 k-points): 49 s on 32 vCPUs (AMD EPYC)."]}}